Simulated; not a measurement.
{"formula": "Ru4RhPt", "space_group": "C2/m", "property": "relaxed structure and formation energy", "method": {"name": "r²SCAN", "program": "dft", "known_error": "On alloys and other crystals with few anions or none in our tests, it missed measured formation enthalpies by 0.05 eV per atom and volumes by 1.5% on average. Its competing phases and elements may have used any of our builds. Put on one zero, their energies agreed within 0.13 meV per atom in nine of ten, but about one magnetic run in fifty ended in another state."}, "notes": ["A learned potential took the relaxation's first steps, and DFT finished it. No distortion of lower symmetry was looked for, except any that an order of spins or orbitals brings, so the crystal may be unstable against one.", "The values with spin–orbit coupling rest on a further run, with no atom moved. All the others leave it out.", "The hull is built from a list of measured and predicted phases of these elements, in the same method. Most of those were relaxed by a learned potential and then loosely by DFT, which in a few left the potential's cell as it was.", "In our tests the cohesive energies of 22 transition metals missed by 0.4 eV per atom on average, and a compound carries its elements' errors in proportion.", "The states at the Fermi level are averaged over about 0.1 eV.", "A label such as Ru1 counts that element's sites, in the structure's order.", "The formation energy is relative to hcp Ru, fcc Rh and fcc Pt.", "Our list of phases has no other structure of this formula, so none was compared."], "structure": {"cell": {"a": 4.647, "b": 8.147, "c": 4.647, "beta": 109.15}, "sites": [["Ru", "4g", 0, 0.3246, 0], ["Ru", "4h", 0, 0.1724, 0.5], ["Rh", "2a", 0, 0, 0], ["Pt", "2d", 0, 0.5, 0.5]], "relaxed_in": "r²SCAN", "before_relaxation": {"source": "a calculated one from the Alexandria database", "space_group": "C2/m", "cell": {"a": 4.692, "b": 8.22, "c": 4.692, "beta": 109.11}, "sites": [["Ru", "4g", 0, 0.3256, 0], ["Ru", "4h", 0, 0.1721, 0.5], ["Rh", "2a", 0, 0, 0], ["Pt", "2d", 0, 0.5, 0.5]]}}, "values": {"formation_energy_eV_per_atom": 0.033, "energy_above_hull_meV_per_atom": 53, "cohesive_energy_eV_per_atom": 6.02, "band_gap_eV": 0.0, "states_at_fermi_level_per_eV_per_atom": 0.92, "unenhanced_sommerfeld_coefficient_mJ_per_K2_per_mol_of_atoms": 2.18, "density_g_per_cm3": 14.04, "volume_Å3_per_atom": 13.85, "magnetic_order": "none", "formation_energy_with_spin_orbit_eV_per_atom": 0.032, "band_gap_with_spin_orbit_eV": 0.0, "states_at_fermi_level_with_spin_orbit_per_eV_per_atom": 0.94, "dimensions_of_bonding": 3, "is_polar": false, "nearest_neighbours_Å": {"Ru–Ru": 2.62, "Ru–Rh": 2.64, "Ru–Pt": 2.67}, "neighbours": {"Ru1": "7 Ru at 2.62 to 2.86 Å, 3 Rh (1 at 2.64 and 2 at 2.73 Å) and 2 Pt at 2.73 Å [cuboctahedron]", "Ru2": "7 Ru at 2.63 to 2.81 Å, 3 Pt (1 at 2.67 and 2 at 2.71 Å) and 2 Rh at 2.71 Å [cuboctahedron]", "Rh": "10 Ru (2 at 2.64, 4 at 2.71 and 4 at 2.73 Å) and 2 Pt at 2.69 Å [cuboctahedron]", "Pt": "10 Ru (2 at 2.67, 4 at 2.71 and 4 at 2.73 Å) and 2 Rh at 2.69 Å [cuboctahedron]"}, "lowest_mixture_of_other_formulas": [{"formula": "Ru", "share_of_atoms": 0.533}, {"formula": "Ru3Rh5Pt4", "space_group": "Pmm2", "share_of_atoms": 0.4, "formation_energy_eV_per_atom": -0.043, "structure_is_from": "our own calculations"}, {"formula": "RuPt", "space_group": "P4/nmm", "share_of_atoms": 0.067, "formation_energy_eV_per_atom": -0.037, "structure_is_from": "Alexandria"}], "energy_above_that_mixture_meV_per_atom": 53}, "notes_on_the_results": {"notes": ["No lower state came from starting with parallel or opposed spins."]}, "run_times": {"relaxation_and_ground_state": ["The learned potential PET-MAD, first guess at the structure, which DFT may not use (6 atoms): 14 s on 4 vCPUs (Intel Xeon).", "r²SCAN single point, 9 runs (6 atoms): from 9 s (448 k-points, light settings) to 20 s (448 k-points, spin-polarised, light settings) on 4 vCPUs, summing to 2.2 min.", "r²SCAN single point, 2 runs (12 atoms, 224 k-points, spin-polarised, light settings): 9 to 11 s each on 16 vCPUs (AMD EPYC).", "r²SCAN relaxation, 2 runs (6 atoms): 8 s (8×8×8 k-mesh, 7 steps) and 13 s (972 k-points, 4 steps) on 16 vCPUs (AMD EPYC).", "r²SCAN single point with band energies (6 atoms, 576 k-points, bands at 654 k-points): 12 s on 16 vCPUs (AMD EPYC).", "r²SCAN single point with density of states (6 atoms, 294 k-points, 2,352-point k-mesh for the density of states): 5 s on 16 vCPUs (AMD EPYC).", "r²SCAN+SOC single point with density of states (6 atoms, 294 k-points, 2,352-point k-mesh for the density of states): 32 s on 16 vCPUs (AMD EPYC).", "Together these used 34 vCPU-minutes."]}}